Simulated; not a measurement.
{"formula": "Sc2AlCrS6", "space_group": "R3", "property": "effective masses", "method": {"name": "r²SCAN without spin–orbit coupling or phonons, as the bare bands' conductivity masses, averaged over each edge's carriers at 300 K", "program": "The DFT code and BoltzTraP2 26.3.1", "known_error": "We have no test on magnets, whose masses depend strongly on the functional."}, "notes": ["A carrier's mass is the harmonic mean over directions.", "The distance to the next band is the least at one k-point, among the states within 0.1 eV of the edge.", "A density-of-states mass is that of one band with both spins which would hold as many carriers.", "The moments are held in their order, which a real crystal may have lost at 300 K. Another order, even of nearly the same energy, can halve or double a heavy mass.", "Coordinates of k are in the reciprocal axes of the conventional cell.", "The remaining notes are on the crystal's structure and ground state.", "r²SCAN can choose the wrong magnetic order, or give one to a crystal that really has none."], "caution": "The crystal's structure or ground state is in some doubt; see the notes after the results.", "structure": {"cell": {"a": 6.273, "c": 16.842}, "sites": [["Sc", "3a", 0, 0, 0], ["Sc", "3a", 0, 0, 0.4963], ["Al", "3a", 0, 0, 0.1947], ["Cr", "3a", 0, 0, 0.6901], ["S", "9b", 0.0364, 0.3476, 0.265], ["S", "9b", 0.0397, 0.6945, 0.7664]], "relaxed_in": "r²SCAN", "starting_structure": "a calculated one from the Alexandria database"}, "values": {"electron_mass_mₑ": 2.0, "electron_masses_by_direction_mₑ": {"in the ab plane": 2.3, "along c": 1.6}, "electron_density_of_states_mass_mₑ": 4.2, "effective_density_of_conduction_states_at_300_K_per_cm3": 2.1e+20, "conduction_bottom_at": "near k = (0.14, 0.3, 1.21)", "distance_to_the_next_conduction_band_of_its_spin_eV": 0.19, "distance_to_the_conduction_bottom_of_the_other_spin_eV": 0.39, "hole_mass_mₑ": 0.87, "hole_masses_by_direction_mₑ": {"in the ab plane": 1.3, "along c": 0.52}, "hole_density_of_states_mass_mₑ": 0.69, "effective_density_of_valence_states_at_300_K_per_cm3": 1.4e+19, "valence_top_at": "Γ", "distance_to_the_next_valence_band_of_its_spin_eV": 0.11, "distance_to_the_valence_top_of_the_other_spin_eV": 0.02}, "ground_state": {"method": "r²SCAN", "program": "dft", "energy_above_hull_meV_per_atom": 94, "magnetic_order": "ferromagnetic"}, "notes_on_the_results": {"notes": ["The remaining notes are on the crystal's structure and ground state.", "Without a U, the gap in r²SCAN of a compound with moments on an open d shell can be several times too narrow."]}, "run_times": {"this_property": ["r²SCAN single point with band energies, 7 runs (10 atoms, 256 k-points, spin-polarised): from 12 s (bands at 3 k-points) to 42 s (bands at 320 k-points) on 16 vCPUs (AMD EPYC), summing to 2.9 min.", "BoltzTraP2, band interpolation and Boltzmann transport (10 atoms, 9 bands, 578 irreducible k-points): 42 s on 4 vCPUs (AMD EPYC).", "Together these used 49 vCPU-minutes."]}}